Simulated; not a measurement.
{"formula": "CaTe3O8", "space_group": "C2/c", "property": "point defect", "of": {"defect": "F on O's site", "site": ["O", "8f", 0.0989, 0.2415, 0.118]}, "method": {"name": "r²SCAN supercell at one k-point, searched from several starting structures in PBEsol, relaxed in VASP, given its energies by single points in our DFT code, corrected for its size, and set against HSE06's band edges", "program": "VASP 6.6.1 for the supercells' structures, with our DFT code for their energies, our DFT code for the band edges and the permittivity, and pydefect 0.10.1 for the correction", "known_error": "Twenty donors' levels were 0.15 eV from measured ones on average, but the seven deeper than 0.1 eV were 0.4 off and the worst 1.4; formation energies were 0.5 eV off for Schottky and Frenkel pairs, nearly all in halides, and a like calculation of neutral oxygen vacancies was 0.8 eV off. All those tests but the oxygen vacancies' had VASP's energies for the supercells, and not our DFT code's. The cells weren't relaxed again in our DFT code, which would usually change the energies only slightly. A capture's relaxation and emission peak are more sensitive to that."}, "notes": ["The remaining notes are on the crystal's structure and ground state.", "The gap in r²SCAN is typically 20 to 30% too narrow, by our tests."], "caution": "Some of these results are doubtful; see the notes after them.", "structure": {"cell": {"a": 12.58, "b": 5.693, "c": 10.031, "beta": 115.74}, "sites": [["Ca", "4e", 0, 0.4382, 0.25], ["Te", "4a", 0, 0, 0], ["Te", "8f", 0.2161, 0.0881, 0.858], ["O", "8f", 0.0804, 0.2181, 0.6619], ["O", "8f", 0.0989, 0.2415, 0.118], ["O", "8f", 0.1047, 0.0917, 0.4078], ["O", "8f", 0.1842, 0.3954, 0.9104]], "relaxed_in": "r²SCAN", "starting_structure": "a measured one from the Crystallography Open Database"}, "values": {"host_band_gap_eV": 3.7, "stable_charges": [1, -1], "transition_levels": [{"charges": "+1/-1", "above_valence_band_eV": 2.29, "below_conduction_band_eV": 1.41}], "formation_energy_with_fermi_level_at_valence_band_top_eV": {"+1": -1.34, "0": 1.37, "-1": 3.24}, "formation_energy_with_fermi_level_in_mid_gap_eV": 0.51, "growth_for_these_energies": {"favours_the_defect": "most", "chemical_potentials_from_elements_at_0_K_eV": {"F": -3.0, "O": -1.1}, "in_equilibrium_with": ["solid TeO₂ from the Materials Project", "solid CaF₂ from the Materials Project"]}, "capture_of_a_carrier": {"charge_before": -1, "captures": "hole", "zero_phonon_line_eV": 1.87, "relaxation_energy_eV": null, "mean_phonon_energy_meV": null, "huang_rhys_factor": null, "classical_barrier_to_nonradiative_capture_eV": null, "emission_peak_if_radiative_eV": null, "emission_width_at_300_K_eV": null}}, "ground_state": {"method": "r²SCAN", "program": "our DFT code", "energy_above_hull_meV_per_atom": 0, "magnetic_order": "none"}, "notes_on_the_results": {"notes": ["Charges from +1 to −1 were calculated, in a supercell of 72 atoms whose images lie 10.0 Å apart. There, at one mean-value k-point, away from Γ, VASP relaxed twelve defect structures with PBEsol, and then, with r²SCAN, the best at each charge that the defect held. A relaxation stops, often at its first step in the second functional, once it is predicted to gain under 4 meV more in the first or 8 meV in the second, and that gain is counted. One that runs out of steps may have up to 50 meV left. The size correction (after Kumagai and Oba) uses a static permittivity of 12 to 32 by axis. Of three sites it is on the one that is lowest at a charge of +1, by 0.36 and 0.45 eV in PBEsol. Its other charges were started only there, and on another site its levels may differ. Of the four sites that O has, only three were calculated.", "Aligned by the mean electrostatic potential, HSE06's valence-band top lies 0.53 eV below r²SCAN's, and its conduction-band bottom 0.30 eV above r²SCAN's, whose gap is 2.87 eV with the supercell's settings. These values leave out spin–orbit coupling, which narrows the ground state's gap by 0.04 eV. Unless it is said below, a deep level stays put while those edges move, so its depth changes by that edge's shift.", "The formation energies and levels are from single points in our DFT code with r²SCAN, at the same k-point, on the structures that VASP relaxed: the perfect cell's and the defect's at charges of +1, 0 and −1. The elements' energies are our DFT code's too, as the chemical potentials are. The structures, the spins, the orbitals that decide which states count and the relaxation that follows a capture are VASP's. So are r²SCAN's own gap and band edges above, and the energy by which the perfect crystal traps a carrier, which therefore compares only roughly with the energies here.", "The level (+1/−1) takes more than one electron at once (negative U), and there the charge 0 lies 0.42 eV higher.", "At a charge of +1, it has 1 Te at 1.99 Å, where O had 1 Te at 1.89 Å. At a charge of −1, it has 3 Te at 2.30 to 2.61 Å, 1 Ca at 2.32 Å and 2 O at 2.64 to 2.74 Å, where O had 2 Te at 1.89 to 2.43 Å and 1 Ca at 2.45 Å, and lies 0.8 Å off the site.", "At a charge of −1 the defect can capture a hole from the valence-band top, which frees 1.87 eV. The energy that the atoms then give to phonons is uncertain, since before they move the captured carrier may lie partly in a band, so it isn't given, and nor is what follows from it. Any error in HSE06's gap passes into these energies. This capture is at the level (0/−1), 1.87 eV above the valence-band top and 1.83 eV below the conduction-band bottom. That isn't among the levels above, since the state at a charge of 0 misses being stable by 0.42 eV where it comes nearest. In that state, with one unpaired electron and 67% of the atoms' spin on one Te and three O, it has 2 Te at 2.29 to 2.47 Å, 1 Ca at 2.34 Å and 1 O at 2.74 Å, where O had 2 Te at 1.89 to 2.43 Å, 1 Ca at 2.45 Å and 1 O at 2.60 Å, and lies 0.3 Å off the site. The hole is taken from its band's edge, though by this method it first traps itself in this crystal, by 0.41 eV, which would lower the zero-phonon line by as much.", "F₂ and O₂ are taken as no richer than at 1000 K and 1 bar, and all else is at 0 K. With the Fermi level less than 1.34 eV above the valence-band top, or less than 0.46 eV below the conduction-band bottom, its energy is below zero, so it would form until it had pushed the Fermi level back.", "Only the nearest neighbours are listed, so longer bonds may be left out. HSE06 often makes so wide a gap too narrow, by a few tenths of an eV or, in the widest, by over 2 eV, so levels may lie further from one edge or both than is given, and one just inside the true gap may be missed. The edges' error also passes into the formation energies of charged states, and of those with a shallow or localised carrier.", "The remaining notes are on the crystal's structure and ground state.", "An estimate puts this formula's other structure higher. It rests on a stored DFT result in our DFT code's r²SCAN+rVV10, shifted by a fit to the scale of our DFT code's r²SCAN. Only the shift depends on a structure that a learned potential relaxed."]}, "run_times": {"this_property": ["Our DFT code, r²SCAN single point, 5 runs: from 16 s (24 atoms, 30 k-points) to 2.1 min (72 atoms, 1 k-point, spin-polarised) on 4 vCPUs (Intel Xeon), summing to 5.8 min.", "Our DFT code, HSE06 single point with band energies (24 atoms, 30 k-points, bands at 7 k-points): 4.0 min on 16 vCPUs (AMD EPYC).", "Our DFT code, r²SCAN single point with band energies (24 atoms, 60 k-points, bands at 4 k-points): 22 s on 4 vCPUs (AMD EPYC).", "Our DFT code, r²SCAN DFPT Γ-point phonons, permittivity and Born charges with their ground state (24 atoms, 30 k-points, further k-points of its own for the field's response): 2.4 min on 4 vCPUs (Intel Xeon 6975P-C).", "pydefect, finite-size charge corrections, 12 runs: 2 to 3 s each on 4 vCPUs, summing to 31 s.", "Its runs, timed or not, include those on the perfect crystal, and any on an element, but not those behind its hull of competing phases."]}}